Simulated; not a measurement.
{"formula": "Li6ZnBr8", "space_group": "Fm-3m", "property": "effective masses", "method": {"name": "r²SCAN without spin–orbit coupling or phonons, as the bare bands' conductivity masses, averaged over each edge's carriers at 300 K", "program": "The DFT code and BoltzTraP2 26.3.1", "known_error": "We have no test on bands as narrow as its holes', whose masses depend strongly on the functional, and whose real carriers often hop as small polarons, while in our tests the electrons' masses of 12 semiconductors were 8% off HSE06's."}, "notes": ["The distance to the next band is the least at one k-point, among the states within 0.1 eV of the edge.", "Spin–orbit coupling splits a degenerate valence top, and in our tests on nine cubic crystals made the holes' density-of-states mass 1.8 times lighter.", "Coordinates of k are in the reciprocal axes of the conventional cell.", "The remaining notes are on the crystal's structure and ground state.", "The gap of a halide in r²SCAN is typically 25 to 35% too narrow, by our tests."], "caution": "Some of these results are doubtful; see the notes after them.", "values": {"electron_mass_mₑ": 0.45, "electron_density_of_states_mass_mₑ": 0.44, "effective_density_of_conduction_states_at_300_K_per_cm3": 7.2e+18, "conduction_bottom_at": "Γ", "distance_to_the_next_conduction_band_eV": 2.13, "hole_mass_mₑ": 3.3, "hole_density_of_states_mass_mₑ": 11, "effective_density_of_valence_states_at_300_K_per_cm3": 9.6e+20, "valence_top_at": "Γ", "distance_to_the_next_valence_band_eV": 0.0}, "structure": {"cell": {"a": 10.936}, "sites": [["Li", "24d", 0, 0.25, 0.25], ["Zn", "4a", 0, 0, 0], ["Br", "8c", 0.25, 0.25, 0.25], ["Br", "24e", 0.2407, 0, 0]], "relaxed_in": "r²SCAN", "starting_structure": "a calculated one from the Alexandria database"}, "ground_state": {"method": "r²SCAN", "program": "dft", "energy_above_hull_meV_per_atom": 18, "magnetic_order": "none"}, "notes_on_the_results": {"notes": ["Two bands meet at the valence top, to within 5 meV.", "With spin–orbit coupling the valence top is at a point near k = (0.17, 0.17, 0.17), so the holes' masses may differ from these."]}, "run_times": {"this_property": ["r²SCAN single point with band energies, 2 runs (15 atoms, 3×3×3 k-mesh): 4 s (bands at 1 k-point) and 6 s (bands at 16 k-points) on 4 vCPUs (Intel Xeon).", "r²SCAN single point with band energies, 4 runs (15 atoms, 3×3×3 k-mesh): from 12 s (bands at 84 k-points) to 25 s (bands at 242 k-points) on 16 vCPUs (Intel Xeon), summing to 73 s.", "BoltzTraP2, band interpolation and Boltzmann transport (15 atoms, 12 bands, 314 irreducible k-points): 6 s on 4 vCPUs (AMD EPYC).", "Together these used 21 vCPU-minutes."]}}